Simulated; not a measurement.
{"step": "HCOOH* → HCO* + OH*", "covered_by": "(MeCp)*, 3 in the cell, or 1.9 a nm²", "abbreviations": {"MeCp": "methylcyclopentadienyl, C6H7"}, "face": "Rh(111)", "about": "Part of a network of reactions for the thermal atomic layer deposition of Rh on itself. The slab was cut from the crystal at rev-vdW-DF2's lattice (a = 3.811 Å), and is 6.6 Å thick, with its lowest 50% of atoms held. In rev-vdW-DF2's tests of this slab with Cl, CO and an adatom, a finer k-mesh than the energies' moved an energy of adsorption by up to 0.01 eV (0.6%), a wider cell (where the site was the same) by 0.04 eV (2.1%), and more held layers by 0.06 eV (3.0%), where the percentages are of those energies' mean size. The clean slab has no moment in rev-vdW-DF2, but r²SCAN+rVV10 has a magnetic state that is 3 meV an atom lower, which isn't used.", "method": "Plane-wave PAW DFT in our DFT code. rev-vdW-DF2 made the structures and vibrations, from starts that learned potentials proposed, and r²SCAN+rVV10, optB88-vdW and RPBE are single points on those structures. optB88-vdW is close kin to rev-vdW-DF2, so their agreement shows little. RPBE has no dispersion, so it binds large fragments too weakly, to the slab and to each other. A star marks what is adsorbed. Energies are electronic, with no zero-point energy unless they say so. PET-MAD ran with D3 dispersion. The slab is Rh100, with its lowest 50 atoms held, in a cell of 1.57 nm² by 25 Å, with a dipole correction. Its k-mesh is 2×2 shifted for structures and 3×3 for energies, which are extrapolated from a Gaussian smearing of 0.2 eV. Each energy had a search for lower electronic states. rev-vdW-DF2's also tested for a magnet, and the other methods have spin only where it found one. In a bond or a structure the slab's atoms are marked (s) and the layer's (l), and z is from the slab's highest atom under the layer alone. Atoms count as bonded within 1.22 times the sum of their covalent radii plus 0.1 Å, and hollows of different stacking aren't told apart. Wavenumbers are with the slab held still, so by the reduced mass the stretch of a bond to one of its atoms is too low, by up to about half where that atom is much the lighter. The layer is held still too, so the stretch of a heavy atom's bond to one of its light atoms can be several times too low. The layer's copies are spectators, and whatever the equation names is added to them. Every structure has that same count, which stay whole on the slab but are arranged anew, and its energy is taken against the layer alone, as its own search arranged it, which needn't be the lowest way. What is added can squeeze the spectators into the rest of a small cell, which can cost more than on a wide face at this coverage. Only a metal atom that is added, bare or in a complex, may bond to spectators, and not if one of its ligands is their like. Any other bond to one counts as another species, and so as another step. Whether such a layer would form, or last at a process's temperature, isn't tested here. Each reactant and product is at its lowest found, in a cell of its own with the whole layer.", "the_layer_alone_in_rev-vdW-DF2": {"copies_by_their_bonds": {"C to 1 Rh (×5)": 3}}, "search": "The learned potential PET-MAD began 18 scans and 40 guesses with the bonds half made, tried tops in 64 further arrangements of the spectators, and refined the lowest. DFT tried 3 of its lowest paths, and a lower one may exist. Moves between sites, of the spectators too, are taken to be faster than the step.", "known_errors": ["Against 15 barriers of small molecules on Ru, Rh, Ir and NiAl, derived from measurements (three are those of functionals that match molecular beams, one of them RPBE), the mean absolute error was 0.41 eV (46% of the mean size) in rev-vdW-DF2, 0.50 (55%) in r²SCAN+rVV10, 0.35 (39%) in optB88-vdW and 0.16 (18%) in RPBE. On average rev-vdW-DF2 put the 7 from the gas 0.56 eV (77%) too low, the 5 splittings on the surface 0.29 eV (31%) too low and the 3 recombinations 0.28 eV (22%) too high. In rev-vdW-DF2, 29 differences between them of over 0.2 eV (0.87 on average) were 58% off, and 86% had the right sign. So rev-vdW-DF2 missed our pass mark (0.2 eV and 25%, with differences under 50% off and 85% right in sign). RPBE met it. Trends between faces are barely tested. No measured case had a halogen, a precursor or a large ligand, or was on Mo or a silicide.", "That check is of clean faces. Among spectators only two values were checked, water's binding among O on Ru and CO's barrier to burning among O on Rh (with 0.44 of a layer, against the measured 0.5), and the mean absolute error was 0.18 eV (20% of the mean size) in rev-vdW-DF2, 0.33 (37%) in r²SCAN+rVV10, 0.18 (21%) in optB88-vdW and 0.27 (30%) in RPBE. These are too few for a pass.", "A lower arrangement may exist. A fragment that is no step's reactant has seldom had such a start.", "Of 161 random states and tops on covered faces, a search twice as long from another seed found one lower by over 0.1 eV for 29 (18%), by 1.12 eV at most, and only a higher one for 25. It found one for 1 of the 2 that had none.", "In 14 random cases with no spin in the narrower cells, VASP's r²SCAN+rVV10 gave the saddles' heights over their two ends within 0.008 eV of this program's on average (1.0% of their mean size), and 0.04 eV at worst."], "outcome": "The top is a saddle that was converged on DFT's forces, with a negative curvature along its mode. DFT relaxations from its two sides gave the structures before and after it. Those could stop at 0.05 eV/Å, so either may be a shelf and no true minimum.", "top_above_the_reactants_eV": {"covered": {"rev-vdW-DF2": 0.35, "r²SCAN+rVV10": 0.29, "optB88-vdW": 0.32, "RPBE": 0.57, "range": "0.28 eV, 73% of their mean size (0.06 eV without RPBE)"}, "clean": {"rev-vdW-DF2": 0.52, "r²SCAN+rVV10": 0.45, "optB88-vdW": 0.5, "RPBE": 0.79}}, "top_above_the_free_molecule_eV": {"covered": {"rev-vdW-DF2": -0.28, "r²SCAN+rVV10": -0.51, "optB88-vdW": -0.37, "RPBE": 0.75, "range": "1.26 eV, 264% of their mean size (0.23 eV without RPBE)", "signs": "differ, but only by RPBE's"}, "clean": {"rev-vdW-DF2": -0.22, "r²SCAN+rVV10": -0.48, "optB88-vdW": -0.27, "RPBE": 0.71}}, "top_above_the_products_eV": {"covered": {"rev-vdW-DF2": 0.55, "r²SCAN+rVV10": 0.65, "optB88-vdW": 0.51, "RPBE": 0.42, "range": "0.23 eV, 43% of their mean size (0.14 eV without RPBE)"}}, "reaction_energy_eV": {"covered": {"rev-vdW-DF2": -0.2, "r²SCAN+rVV10": -0.36, "optB88-vdW": -0.19, "RPBE": 0.15, "range": "0.51 eV, 227% of their mean size (0.17 eV without RPBE)", "signs": "differ, but only by RPBE's"}}, "rise_of_the_top_from_the_clean_face_eV": {"rev-vdW-DF2": -0.06, "r²SCAN+rVV10": -0.03, "optB88-vdW": -0.1, "RPBE": 0.04, "range": "0.14 eV, of values near zero (0.07 eV without RPBE)", "signs": "differ, but only by RPBE's"}, "rates": {"about": "By transition-state theory, at kT/h over the highest in free energy of the top and the two sides, with no tunnelling, diffusion or count of equivalent paths. Where two fragments meet, a constant is per site, and is to be multiplied by both coverages. The adsorbate's atoms vibrate harmonically on a rigid slab, with imaginary modes and those under 50 cm⁻¹ raised to that, which understates the entropy of what is loosely bound. They leave out the layer's own vibrations and the entropy of its arrangements.", "°C": [200, 300, 400], "forward": {"rev-vdW-DF2_zero_point_change_to_the_top_eV": -0.04, "rev-vdW-DF2_prefactor_over_the_top_at_300_°C_per_s": "8.8e+11", "log10_rate_constant_per_s": {"rev-vdW-DF2": [8.6, 9.2, 9.7], "r²SCAN+rVV10": [9.3, 9.8, 10.1], "optB88-vdW": [8.9, 9.5, 9.9], "RPBE": [6.3, 7.3, 8.0], "range": [3.0, 2.5, 2.1], "range_without_RPBE": [0.7, 0.6, 0.4]}}, "backward": {"rev-vdW-DF2_zero_point_change_to_the_top_eV": 0.02, "rev-vdW-DF2_prefactor_over_the_top_at_300_°C_per_s": "4.0e+12", "log10_rate_constant_per_s": {"rev-vdW-DF2": [6.5, 7.6, 8.3], "r²SCAN+rVV10": [5.4, 6.7, 7.6], "optB88-vdW": [6.9, 7.9, 8.6], "RPBE": [7.9, 8.7, 9.3], "range": [2.5, 2.0, 1.7], "range_without_RPBE": [1.5, 1.2, 1.0]}}, "from_the_gas": {"about": "Of an ideal gas that is trapped at every collision, and then either leaves or takes this step, on 15 sites a nm². It assumes a free way to where the path begins, which may be a ready hole in the layer, so the real chance may be orders of magnitude lower.", "collisions_per_site_and_s_at_10_Pa": [12000.0, 11000.0, 10000.0], "log10_chance_per_collision_if_the_way_in_is_free": {"rev-vdW-DF2": [-1.5, -2.0, -2.3], "r²SCAN+rVV10": [0.0, -0.3, -0.6], "optB88-vdW": [-0.6, -1.2, -1.6], "RPBE": [-12.4, -11.0, -10.0], "range": [12.4, 10.7, 9.4], "range_without_RPBE": [1.5, 1.7, 1.7]}}}, "in_rev-vdW-DF2": {"apart": {"HCOOH*": "O to 1 Rh", "HCO*": "C to 2 Rh; O to 1 Rh", "OH*": "O to 2 Rh"}, "along_the_path": {"before": {"eV_against_the_top_on_the_structures_mesh": -0.2, "parting_C2–O4_Å": 1.49, "bonded": "O to 1 Rh (×2); C to 1 Rh"}, "top": {"eV_against_the_top_on_the_structures_mesh": 0.0, "parting_C2–O4_Å": 1.99, "bonded": "O to 1 Rh (×2); C to 1 Rh"}, "after": {"eV_against_the_top_on_the_structures_mesh": -0.28, "parting_C2–O4_Å": 2.72, "bonded": "O to 1 Rh; C to 1 Rh; O to 2 Rh"}}, "at_the_top": {"bonds_to_the_slab_Å": {"O1–Rh(s)": [2.13], "C2–Rh(s)": [2.0], "O4–Rh(s)": [2.09]}, "own_bonds_Å": {"O1–C2": 1.27, "C2–H3": 1.11, "O4–H5": 0.98}, "bader_charge_e": -0.66, "bader_charges_e": {"O1": -1.06, "C2": 0.79, "H3": 0.05, "O4": -0.94, "H5": 0.51}, "work_function_eV": {"the_layer_alone": 3.85, "with_it": 3.95}, "wavenumbers_cm-1": "238i 123 179 209 341 371 384 533 627 721 877 1153 1334 2868 3542", "to_the_nearest_spectators_Å": ["O4–H(l) 2.21", "H3–H(l) 2.51", "O1–H(l) 2.59"], "structure_Å": "O1 0.00 0.00 1.87; C2 1.22 0.32 1.76; H3 1.87 0.24 2.66; O4 1.06 2.30 1.90; H5 1.97 2.65 2.03; Rh(s) -0.64 0.16 -0.15; Rh(s) 2.04 0.18 -0.05; Rh(s) 0.75 2.54 -0.15; H(l) -0.66 3.59 2.36; H(l) 4.35 0.01 2.44; H(l) -1.93 -1.65 2.39"}}, "notes": ["Some of the clean face's values are from a cell of another width.", "In RPBE the reactant lies above the free molecule at this structure, so barriers and rates from that state mean little there."], "doubts": ["The barrier to getting through the layer from the gas has no estimate here, and may be what limits this step.", "Some of these results are doubtful; see the notes after them."], "notes_on_the_results": {"doubts": ["In rev-vdW-DF2 1 of 5 starts of HCOOH* on the clean face didn't stay as they were. The lowest of those became COOH* + H*, 0.43 eV below the given state, which may be short-lived."]}, "run_times": ["a search for a fragment's layers with the learned potential PET-MAD (191 atoms): 3,828 s on 16 vCPUs (AMD EPYC).", "anneals by molecular dynamics, and relaxations with a learned potential, and not DFT (139 atoms): 109 s on one shared H100.", "relaxations with a learned potential, and not DFT (139 atoms): 2 s on one shared H100.", "rev-vdW-DF2 relaxation of a slab in our DFT code, 4 runs (139 atoms): 261 to 433 s each on 16 vCPUs (AMD EPYC).", "a run of our DFT code that needed more memory (139 atoms): 1,418 s on 16 vCPUs (AMD EPYC).", "rev-vdW-DF2 single point on a slab in our DFT code, with a search for lower electronic states (139 atoms): 635 s on 32 vCPUs (AMD EPYC).", "a search for a fragment's poses with the learned potential PET-MAD (105 atoms): 525 s on 16 vCPUs (AMD EPYC).", "a search for a step's saddles with the learned potential PET-MAD, 2 runs (105 to 144 atoms): 1,330 to 2,587 s each on 16 vCPUs (AMD EPYC, Intel Xeon).", "a search for a fragment's poses among spectators with the learned potential PET-MAD (144 atoms): 555 s on 16 vCPUs (AMD EPYC).", "rev-vdW-DF2 search for a saddle and its ends in our DFT code, with the learned potential PET-MAD choosing the steps (144 atoms): 2,137 s on 16 vCPUs (Intel Xeon).", "rev-vdW-DF2 single point on a slab in our DFT code, with a search for lower electronic states, 3 runs (139 to 144 atoms): 92 to 1,276 s each on 16 vCPUs (AMD EPYC, Intel Xeon).", "r²SCAN+rVV10 single point on a slab in our DFT code, with a search for lower electronic states, 2 runs (139 to 144 atoms): 902 to 1,041 s each on 16 vCPUs (Intel Xeon).", "optB88-vdW single point on a slab in our DFT code, with a search for lower electronic states, 2 runs (139 to 144 atoms): 370 to 456 s each on 16 vCPUs (Intel Xeon).", "RPBE single point on a slab in our DFT code, with a search for lower electronic states, 2 runs (139 to 144 atoms): 105 to 117 s each on 16 vCPUs (AMD EPYC).", "rev-vdW-DF2 force constants of an adsorbate by finite differences in our DFT code (144 atoms): 2,089 s on 16 vCPUs (Intel Xeon)."]}